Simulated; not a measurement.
{"series": "Guests making the same hops into vacancies of amorphous Ta₅₀Si₂₀N₃₀, in which only the guest changes", "guest": "Ta", "host": "amorphous Ta₅₀Si₂₀N₃₀", "what": "One Ta atom on a site of Ta, hopping into a vacancy of that site's element beside it. A real glass needn't diffuse by vacancies, which can close up, above all when it's warm.", "method": "Plane-wave PAW DFT in our DFT code, in neutral cells at the host's own lattice, with a Gaussian smearing of 0.1 eV and no vibrational terms. r²SCAN relaxed the atoms to about 0.025 eV/Å, and ran climbing-image elastic bands to 0.06, at the one k-point (¼, ¼, ¼) and without the program's default test that a top has only one unstable direction. Its energies are single points with a search for lower electronic states, on a shifted 2×2×2 mesh, with a smooth cutoff centred on 510 eV, and are extrapolated to no smearing. PBEsol and RPBE have the same structures, scaled to the host's volume in that functional, with no relaxation or search of their own, so a very low barrier can come out negative. They start from r²SCAN's state, or for a foreign guest from V to Ni afresh, with a moment on it.", "search": "The learned potential PET-MAD-S 1.6 tried 24 random vacancies, each with up to three of its nearest like atoms. 23 stayed open at both ends of a hop with a barrier, and each took its easiest such hop. r²SCAN ran 12 of them for the host's own atom, and these are among those that it confirmed. So they aren't a fair sample of all its sites, and probably favour that atom over a guest. A guest starts from that atom's band. The potential also relaxed three bowed paths for it, and r²SCAN ran the lowest that went another way, if that was about as low. Other neighbours' hops, and the vacancy's way back round the guest, weren't tried.", "definitions": "The substitution energy is that of exchanging a host atom for the guest, with both elements as reservoirs. It and the binding count from any lower state to which the host relaxed once its atom was put back (host_settled_by_eV). A vacancy's formation energy is against its own element too. The binding is positive where the guest makes the vacancy cheaper to form. The barrier is the path's top over its start. The activation over the host's own atom is the guest's barrier, less that atom's on the same hop and less the binding. An element's reference is its crystal, relaxed in each functional: body-centred cubic Ta. A rate is (kT/h) exp(−barrier/kT), with that prefactor assumed, for a guest that is already at the start. It ignores the hop back, and so is no rate of diffusion. Neighbours lie within 0.45 Å of the sum of the two covalent radii. Charges and volumes are Bader's, and are null where the program warned of unstable basins at or beside the guest, and for Be, whose charges proved erratic. Moments are Hirshfeld's, and in a host that is otherwise no magnet a small one on the cell alone may be an artefact. atoms_near lists those within 3.6 Å of the guest, by their x, y and z from it in Å. band is at the one k-point, and gives each image's distance of the guest from its start in Å, and its energy in eV. Of the other bands, an unfinished one was usually stopped as too high, so its top is no saddle, and one to no well ends under 0.05 eV below its top. band's_warnings are the program's own codes. estimated_change_at_a_relaxed_volume_eV comes from the pressures and the bulk modulus, and isn't included in any value.", "lab_check": "This sort of host hasn't been checked. In metallic glasses, changes between guests in the main method's mean activation over the host's own atom missed those in measured activation energies of diffusion by 105% of their size.", "known_errors": "Sites differ, and one guest's barriers in one host scatter by a median 60% of their mean. A missed path leaves a barrier too high. Twice as many bowed paths from another seed moved 48 barriers by a mean of 0.000 eV (0.0% of their mean size). Going from the one k-point to the mesh moved 1309 barriers of voids and vacancies by a mean of 0.05 eV (5% of their mean size), and a 3×3×3 mesh then moved 16 voids' barriers by a mean of 0.02 eV (1% of their mean size). VASP's r²SCAN, on the same structures, differed from 23 barriers by a mean of 0.005 eV (0.5% of their mean size). The test of a top's order left 13 voids' barriers unchanged, 12 of them in metallic glasses. Three more, in trial cells of nitrides, gave no comparison, as the repeat found a lower start. No larger cell was tried.", "the_host": {"cells": "3 periodic cells with no surface, chosen from four or five for a low energy and no strong Bragg peak, though so small a cell can be partly ordered or demixed. Learned potentials quenched them from the melt (NEP89, under 1 GPa, at about 9, 30 and 100 K/ps), with springs to keep hot anions from pairing. The learned PET-MAD-S 1.6 annealed each briefly and kept whichever of 750 or more local disturbances, swaps of unlike atoms among them, lowered it, and r²SCAN relaxed it to about zero stress. Such a glass can still settle further, and a deposited film can be more porous, less pure or crystalline.", "atoms_in_a_cell": {"N": 33, "Si": 22, "Ta": 55}, "in_r²SCAN_without_spin": {"density_g_cm3": 12.28, "one_cell's_rough_bulk_modulus_GPa": 220, "states_at_the_Fermi_level_per_eV_and_atom": 0.37, "mean_Bader_charges_e": {"N": -1.72, "Si": -0.85, "Ta": 1.37}}}, "over_the_hops": {"on_Ta_sites": {"barrier_eV": {"count": 4, "mean": {"r²SCAN": 1.77, "PBEsol": 1.72, "RPBE": 1.61}, "r²SCAN's_range": [1.39, 2.17], "r²SCAN's_standard_error": 0.16, "methods'_agreement_beyond_0.05_eV": {"on_each_member's_sign": {"agree": 4, "disagree": 0}, "on_each_pair's_order": {"agree": 5, "disagree": 0, "too_close_to_tell": 1}}}}}, "hops": [{"hop": 1, "cell": 1, "between_sites_of": "Ta", "barrier_eV": {"r²SCAN": 1.83, "PBEsol": 1.65, "RPBE": 1.61}, "end_over_start_eV": {"r²SCAN": 0.03, "PBEsol": -0.08, "RPBE": 0.03}, "vacancy's_formation_energy_with_no_guest_eV": {"r²SCAN": 1.97, "PBEsol": 2.22, "RPBE": 1.62}, "log10_of_the_hop's_rate_per_s": {"100 °C": {"r²SCAN": -11.8, "PBEsol": -9.4, "RPBE": -8.9, "spread": 2.9}, "400 °C": {"r²SCAN": -0.5, "PBEsol": 0.8, "RPBE": 1.1}}, "in_r²SCAN": {"at_the_start": {"neighbours": {"N": {"count": 2, "shortest_Å": 1.98, "mean_Å": 2.06}, "Si": {"count": 3, "shortest_Å": 2.63, "mean_Å": 2.71}, "Ta": {"count": 8, "shortest_Å": 2.99, "mean_Å": 3.28}}, "charge_e": 1.34, "volume_Å³": 15.7, "moment_μB": 0.0, "atoms_near": "N -1.46 0.74 -1.12; N 1.24 1.57 0.74; Si -0.53 -0.90 2.41; Si -1.75 -1.94 0.49; Si 2.53 -1.26 0.11; Ta 2.60 1.15 -0.93; Ta -0.08 1.74 2.46; Ta -2.35 1.87 0.57; Ta 0.61 -3.10 -0.44; Ta -0.75 2.40 -2.15; Ta -3.26 -0.38 -0.86; Si 1.65 -2.13 2.32; N -1.19 3.36 -0.34"}, "at_the_top": {"neighbours": {"N": {"count": 1, "shortest_Å": 2.04, "mean_Å": 2.04}, "Si": {"count": 2, "shortest_Å": 2.68, "mean_Å": 2.76}, "Ta": {"count": 8, "shortest_Å": 2.81, "mean_Å": 3.26}}, "charge_e": 1.0, "volume_Å³": 17.8, "moment_μB": 0.0, "atoms_near": "N -1.52 1.35 -0.10; Si -1.76 -1.36 1.49; Ta 0.75 -2.62 0.69; Si 2.51 -0.70 1.12; Ta 2.24 -0.77 -1.67; Ta 2.54 1.73 0.22; Ta -0.68 2.96 -1.06; N -2.76 -0.99 -1.42; N 1.40 2.28 1.87; Si 0.17 -0.37 -3.26; Si -0.44 -0.33 3.30; Ta -3.35 0.28 0.07; Ta -1.89 -2.73 -0.80"}, "moving_most_across_the_top": "the guest", "at_the_end": {"neighbours": {"N": {"count": 2, "shortest_Å": 2.04, "mean_Å": 2.09}, "Si": {"count": 3, "shortest_Å": 2.68, "mean_Å": 2.84}, "Ta": {"count": 8, "shortest_Å": 2.95, "mean_Å": 3.11}}, "charge_e": 1.26, "volume_Å³": 15.8, "moment_μB": 0.0}, "jump_Å": 2.43, "neighbours_left_behind": 7, "other_atoms_that_moved_over_1_Å": [], "band": [[0.0, 0.0], [0.2, 0.18], [0.7, 1.33], [1.2, 1.91], [1.66], [2.0, 0.98], [2.3, 0.2], [2.4, 0.01]], "moved_with_spin": false, "rise_in_the_cell's_pressure_from_start_to_top_GPa": 0.03, "estimated_change_at_a_relaxed_volume_eV": {"barrier": 0.0}}}, {"hop": 2, "cell": 1, "between_sites_of": "Ta", "barrier_eV": {"r²SCAN": 2.17, "PBEsol": 2.18, "RPBE": 1.96}, "end_over_start_eV": {"r²SCAN": 0.79, "PBEsol": 0.73, "RPBE": 0.68}, "vacancy's_formation_energy_with_no_guest_eV": {"r²SCAN": 1.05, "PBEsol": 1.35, "RPBE": 0.87}, "log10_of_the_hop's_rate_per_s": {"100 °C": {"r²SCAN": -16.4, "PBEsol": -16.5, "RPBE": -13.5, "spread": 3.0}, "400 °C": {"r²SCAN": -3.1, "PBEsol": -3.1, "RPBE": -1.5}}, "in_r²SCAN": {"at_the_start": {"neighbours": {"N": {"count": 2, "shortest_Å": 2.2, "mean_Å": 2.2}, "Si": {"count": 4, "shortest_Å": 2.6, "mean_Å": 2.77}, "Ta": {"count": 9, "shortest_Å": 3.04, "mean_Å": 3.35}}, "charge_e": 1.3, "volume_Å³": 15.6, "moment_μB": 0.0, "atoms_near": "N -0.81 1.57 -1.32; N 0.76 -1.43 1.49; Si -0.92 1.30 2.06; Si -2.41 -0.91 0.88; Si 2.71 0.88 0.16; Si -1.47 -2.39 -0.79; Ta 1.64 0.33 2.54; Ta 1.14 2.59 -1.28; N 1.72 -2.38 -1.24; Ta -0.28 0.64 -3.14; Ta 2.71 -1.64 0.62; Ta -1.63 2.91 0.16; Ta -0.74 -1.25 3.08; Ta 2.56 -0.68 -2.21; N 1.85 1.20 -2.71; Ta 0.26 -2.24 -2.71"}, "at_the_top": {"neighbours": {"N": {"count": 1, "shortest_Å": 2.04, "mean_Å": 2.04}, "Si": {"count": 4, "shortest_Å": 2.48, "mean_Å": 2.63}, "Ta": {"count": 5, "shortest_Å": 3.04, "mean_Å": 3.41}}, "charge_e": 1.28, "volume_Å³": 17.2, "moment_μB": 0.0, "atoms_near": "N 0.98 1.58 -0.85; Si -1.08 -0.89 2.04; Si 0.38 -2.59 -0.32; Si -2.11 1.66 0.14; Si 0.71 1.00 2.42; Ta 0.19 2.96 0.69; N 0.42 -1.12 -2.85; Ta 1.59 0.58 -2.70; Ta -2.14 -2.40 0.12; Si -2.54 -0.99 -2.05; N -0.45 1.49 -3.20"}, "moving_most_across_the_top": "the guest", "at_the_end": {"neighbours": {"N": {"count": 3, "shortest_Å": 2.19, "mean_Å": 2.45}, "Si": {"count": 4, "shortest_Å": 2.58, "mean_Å": 2.65}, "Ta": {"count": 9, "shortest_Å": 2.98, "mean_Å": 3.35}}, "volume_Å³": 14.6, "moment_μB": 0.0}, "jump_Å": 2.81, "neighbours_left_behind": 9, "other_atoms_that_moved_over_1_Å": [], "band": [[0.0, 0.0], [0.2, 0.22], [0.6, 0.71], [1.0, 1.57], [1.5, 1.96], [1.9, 2.12], [2.2, 1.77], [2.6, 1.08], [2.8, 0.83], [2.8, 0.75]], "moved_with_spin": false, "rise_in_the_cell's_pressure_from_start_to_top_GPa": 0.71, "estimated_change_at_a_relaxed_volume_eV": {"barrier": 0.0}}}, {"hop": 3, "cell": 2, "between_sites_of": "Ta", "barrier_eV": {"r²SCAN": 1.39, "PBEsol": 1.46, "RPBE": 1.3}, "end_over_start_eV": {"r²SCAN": 0.55, "PBEsol": 0.5, "RPBE": 0.47}, "vacancy's_formation_energy_with_no_guest_eV": {"r²SCAN": 1.2, "PBEsol": 1.54, "RPBE": 0.99}, "log10_of_the_hop's_rate_per_s": {"100 °C": {"r²SCAN": -5.9, "PBEsol": -6.9, "RPBE": -4.6, "spread": 2.3}, "400 °C": {"r²SCAN": 2.7, "PBEsol": 2.2, "RPBE": 3.4, "spread": 1.2}}, "in_r²SCAN": {"at_the_start": {"neighbours": {"N": {"count": 3, "shortest_Å": 2.02, "mean_Å": 2.14}, "Si": {"count": 3, "shortest_Å": 2.57, "mean_Å": 2.64}, "Ta": {"count": 8, "shortest_Å": 3.01, "mean_Å": 3.38}}, "charge_e": 1.7, "volume_Å³": 13.9, "moment_μB": 0.0, "atoms_near": "N 0.34 -1.96 -0.39; N 2.10 0.23 -0.49; N -1.25 1.45 1.14; Si -0.50 1.37 -2.12; Si 0.49 -0.48 2.51; Si -2.13 -0.36 -1.67; Ta 2.42 1.11 1.40; Ta 2.19 -1.60 -1.48; Ta 1.88 2.11 -1.53; N 1.57 2.84 0.49; Ta -3.15 0.67 0.81; Ta 0.18 2.71 2.15; Ta -0.89 -2.87 -1.89"}, "at_the_top": {"neighbours": {"N": {"count": 3, "shortest_Å": 1.99, "mean_Å": 2.43}, "Si": {"count": 3, "shortest_Å": 2.5, "mean_Å": 2.65}, "Ta": {"count": 6, "shortest_Å": 2.91, "mean_Å": 3.37}}, "charge_e": 1.48, "volume_Å³": 15.7, "moment_μB": 0.0, "atoms_near": "N 1.41 -0.78 -1.16; Si 1.51 0.70 1.86; N -0.32 2.47 0.60; Si -1.11 0.67 -2.39; Si 0.68 -1.74 1.99; N -1.31 -2.17 -1.08; Ta -2.23 1.85 0.23; Ta 0.10 -1.79 -2.60; N -3.20 -0.21 0.21; Ta 2.18 -2.43 -0.13; Ta -0.69 1.79 2.89"}, "moving_most_across_the_top": "the guest", "at_the_end": {"neighbours": {"N": {"count": 3, "shortest_Å": 2.07, "mean_Å": 2.27}, "Si": {"count": 3, "shortest_Å": 2.61, "mean_Å": 2.74}, "Ta": {"count": 9, "shortest_Å": 2.95, "mean_Å": 3.34}}, "charge_e": 1.39, "volume_Å³": 15.2, "moment_μB": 0.0}, "jump_Å": 2.35, "neighbours_left_behind": 8, "other_atoms_that_moved_over_1_Å": [], "band": [[0.0, 0.0], [0.1, 0.17], [0.4, 0.77], [0.8, 0.94], [1.2, 1.19], [1.43], [2.0, 0.84], [2.4, 0.5]], "moved_with_spin": false, "rise_in_the_cell's_pressure_from_start_to_top_GPa": 0.0, "estimated_change_at_a_relaxed_volume_eV": {"barrier": 0.0}}}, {"hop": 4, "cell": 3, "between_sites_of": "Ta", "barrier_eV": {"r²SCAN": 1.68, "PBEsol": 1.61, "RPBE": 1.57}, "end_over_start_eV": {"r²SCAN": 0.59, "PBEsol": 0.71, "RPBE": 0.53}, "log10_of_the_hop's_rate_per_s": {"100 °C": {"r²SCAN": -9.8, "PBEsol": -8.8, "RPBE": -8.3, "spread": 1.5}, "400 °C": {"r²SCAN": 0.6, "PBEsol": 1.1, "RPBE": 1.4, "spread": 0.8}}, "in_r²SCAN": {"at_the_start": {"neighbours": {"N": {"count": 2, "shortest_Å": 2.07, "mean_Å": 2.17}, "Si": {"count": 4, "shortest_Å": 2.64, "mean_Å": 2.79}, "Ta": {"count": 8, "shortest_Å": 2.85, "mean_Å": 3.31}}, "charge_e": 1.21, "volume_Å³": 16.0, "moment_μB": 0.0, "atoms_near": "N 0.68 0.45 -1.91; N 1.03 1.99 0.29; Si 1.08 -0.20 2.40; Si -2.59 -1.10 0.16; Si -0.91 -2.58 0.81; Si -1.98 -0.36 -2.02; Ta 1.61 -2.25 0.70; Ta -0.71 1.98 -2.08; Ta 2.58 -0.14 -1.60; Ta 0.38 2.30 2.33; Ta -1.86 0.30 2.91; N -1.20 3.21 -0.54; Ta -1.04 -2.89 -1.68"}, "at_the_top": {"neighbours": {"N": {"count": 3, "shortest_Å": 2.11, "mean_Å": 2.19}, "Si": {"count": 3, "shortest_Å": 2.62, "mean_Å": 2.68}, "Ta": {"count": 7, "shortest_Å": 2.88, "mean_Å": 3.27}}, "charge_e": 1.47, "volume_Å³": 14.7, "moment_μB": 0.0, "atoms_near": "N 0.06 0.94 1.89; N 0.52 2.01 -0.68; N 1.60 -0.63 -1.48; Si -1.06 -2.39 -0.06; Si -0.39 -1.52 -2.18; Si -2.45 1.21 0.04; Ta 0.95 0.96 -2.54; Ta -0.31 -0.87 2.82; Ta -0.45 2.74 1.13; N 3.07 0.98 0.25; Ta -2.25 0.31 -2.40; Ta 2.16 1.20 2.30; N -0.82 1.70 -3.03"}, "moving_most_across_the_top": "the guest", "at_the_end": {"neighbours": {"N": {"count": 2, "shortest_Å": 2.13, "mean_Å": 2.13}, "Si": {"count": 3, "shortest_Å": 2.47, "mean_Å": 2.65}, "Ta": {"count": 8, "shortest_Å": 2.88, "mean_Å": 3.21}}, "charge_e": 1.12, "volume_Å³": 16.1, "moment_μB": 0.0}, "jump_Å": 2.63, "neighbours_left_behind": 9, "other_atoms_that_moved_over_1_Å": [], "band": [[0.0, 0.0], [0.2, 0.23], [0.8, 0.9], [1.1, 0.89], [1.4, 1.5], [1.9, 1.82], [2.2, 1.64], [2.6, 1.14], [2.6, 0.9]], "moved_with_spin": false, "rise_in_the_cell's_pressure_from_start_to_top_GPa": 0.3, "estimated_change_at_a_relaxed_volume_eV": {"barrier": 0.01}}}], "run_times": ["r²SCAN relaxations and elastic bands in our DFT code, for a hop into a vacancy, 4 runs (109 atoms): 32 to 40 s each on one H200.", "searches for lower electronic states, and single points in r²SCAN, PBEsol and RPBE, in our DFT code, 7 runs (109 to 110 atoms): 40 to 133 s each on one H200.", "r²SCAN relaxation of an element's crystal in our DFT code (1 atoms): 11 s on 8 vCPUs (AMD EPYC).", "PBEsol relaxation of an element's crystal in our DFT code (1 atoms): 8 s on 8 vCPUs (AMD EPYC).", "RPBE relaxation of an element's crystal in our DFT code (1 atoms): 9 s on 8 vCPUs (AMD EPYC)."]}